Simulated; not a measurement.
{"formula": "C14H12F2N4S2", "space_group": "P-1", "property": "band gap", "method": {"name": "HSE06, without phonons or spin–orbit coupling, but for the values that name the coupling", "program": "dft", "known_error": ""}, "notes": ["Coordinates of k are in the reciprocal axes of the conventional cell."], "values": {"band_gap_eV": 3.81, "gap_type": "indirect, but nearly direct", "valence_top_at": "zone-boundary point k = (0.5, 0, 0)", "conduction_bottom_at": "zone-boundary point k = (0.5, 0, −0.5)", "least_direct_gap_eV": 3.83, "least_direct_gap_at": "zone-boundary point k = (0.5, 0, −0.5)", "band_gap_with_spin_orbit_eV": 3.81}, "structure": {"cell": {"a": 7.938, "b": 8.109, "c": 11.186, "alpha": 104.41, "beta": 93.52, "gamma": 98.32}, "sites": [["C", "2i", 0.0019, 0.2281, 0.0689], ["C", "2i", 0.0392, 0.2434, 0.9518], ["C", "2i", 0.0388, 0.8586, 0.601], ["C", "2i", 0.0681, 0.6878, 0.1193], ["C", "2i", 0.0747, 0.2568, 0.4939], ["C", "2i", 0.1461, 0.7199, 0.8845], ["C", "2i", 0.1585, 0.6485, 0.4155], ["C", "2i", 0.1729, 0.0449, 0.7583], ["C", "2i", 0.215, 0.6397, 0.0723], ["C", "2i", 0.2132, 0.8578, 0.5884], ["C", "2i", 0.2554, 0.6573, 0.9564], ["C", "2i", 0.3756, 0.4232, 0.6306], ["C", "2i", 0.4375, 0.0628, 0.1995], ["C", "2i", 0.4836, 0.0321, 0.7158], ["H", "2i", 0.0358, 0.6699, 0.2084], ["H", "2i", 0.0862, 0.1757, 0.1241], ["H", "2i", 0.1766, 0.7261, 0.7925], ["H", "2i", 0.2024, 0.5579, 0.3397], ["H", "2i", 0.2988, 0.0228, 0.1875], ["H", "2i", 0.3246, 0.387, 0.7103], ["H", "2i", 0.3438, 0.5476, 0.6255], ["H", "2i", 0.4648, 0.202, 0.2401], ["H", "2i", 0.4642, 0.993, 0.3737], ["H", "2i", 0.4858, 0.0344, 0.1085], ["H", "2i", 0.5136, 0.4284, 0.6362], ["H", "2i", 0.4915, 0.8285, 0.244], ["N", "2i", 0.0114, 0.3619, 0.5862], ["N", "2i", 0.0157, 0.9764, 0.7082], ["N", "2i", 0.2799, 0.7554, 0.4978], ["N", "2i", 0.2984, 0.9806, 0.6895], ["S", "2i", 0.2373, 0.194, 0.9015], ["S", "2i", 0.2939, 0.2616, 0.4895], ["F", "2i", 0.3205, 0.5693, 0.1364], ["F", "2i", 0.4008, 0.6105, 0.9159]], "relaxed_in": "r²SCAN+rVV10", "starting_structure": "a measured one from the Crystallography Open Database"}, "ground_state": {"method": "r²SCAN+rVV10", "program": "dft", "energy_above_hull_meV_per_atom": 281, "band_gap_eV": 3.1, "magnetic_order": "none"}, "notes_on_the_results": {"notes": ["At their nearest, the two edges' k-points lie 0.29 Å⁻¹ apart.", "Spin–orbit coupling doesn't change the gap in r²SCAN on this structure, and so is taken not to change HSE06's."]}, "run_times": {"this_property": ["HSE06 single point with band energies (68 atoms, 12 k-points, bands at 6 k-points): 62 s on 32 vCPUs (Intel Xeon).", "r²SCAN single point, 2 runs (68 atoms): 16 s (18 k-points) and 55 s (72 k-points) on 16 vCPUs (Intel Xeon).", "r²SCAN single point with band energies, 2 runs (68 atoms, 18 k-points): 31 s (bands at 34 k-points) and 87 s (bands at 70 k-points) on 16 vCPUs (Intel Xeon).", "r²SCAN+SOC single point with band energies (68 atoms, 18 k-points, with a search for the band edges over many further k-points): 51 s on 16 vCPUs (Intel Xeon).", "Together these used 97 vCPU-minutes.", "Of these, the runs added for a study of the band edges with spin–orbit coupling (methods run: r²SCAN, r²SCAN+SOC) used 64 vCPU-minutes.", "A calculation may also rest on runs that weren't added for it."]}}